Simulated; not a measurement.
{"formula": "NbP", "space_group": "I4_1md", "property": "surface energy and work function", "of": {"face": "(1 0 1)", "terminations": ["P, with Nb at 1.07 Å beneath it as cut", "P, with Nb at 0.54 Å beneath it as cut"]}, "method": {"name": "r²SCAN on a slab", "program": "dft", "known_error": "In our r²SCAN tests, work functions were 0.2 eV too low on average and up to 0.7 (37 faces of 16 crystals), and five elements' mean surface energies within 21% of measurement; compounds' are untested."}, "notes": ["The surface stress is rough: in our test on one face of a metal, it went from 0.8 to 1.9 N/m with the mesh and the thickness.", "The cut breaks 25.1 Nb–P (2.54 to 2.55 Å) and 15.1 Nb–Nb (3.31 to 3.34 Å) bonds per nm², for the two new faces together.", "The slab's two sides differ, so its energy and stress are their means, and any pair of numbers is in the order of the terminations.", "The slab is bare and stoichiometric. A learned potential (PET-OMat) chose its cut and starting positions, from which r²SCAN relaxed it, with its middle held. A reconstruction may have been missed, and no other thickness was tried."], "caution": "The crystal's structure or ground state is in some doubt; see the notes after the results.", "values": {"mean_surface_energy_J_per_m2": 2.57, "work_function_eV": [5.01, 4.44], "mean_tensile_surface_stress_averaged_over_directions_N_per_m": 1.5, "outer_atoms_move_out_from_slab_middle_A": [{"P": 0.03}, {"P": -0.11}]}, "structure": {"cell": {"a": 3.34, "c": 11.448}, "sites": [["Nb", "4a", 0, 0, 0], ["P", "4a", 0, 0, 0.4171]], "relaxed_in": "r²SCAN", "starting_structure": "a calculated one from the Materials Project", "slab": {"atoms": 20, "thickness_A": 16.0, "surface_cell": {"a": 3.34, "b": 6.19, "gamma": 105.6}}}, "ground_state": {"method": "r²SCAN", "program": "dft", "energy_above_hull_meV_per_atom": 0, "magnetic_order": "none"}, "notes_on_the_results": {"notes": ["Another cut of this face gives 2.42 J/m², as the mean of its two sides.", "The remaining notes are on the crystal's structure and ground state.", "The ground state's bands, in r²SCAN, touch or overlap only slightly, and that functional can close a real gap."]}, "run_times": {"this_property": ["The learned potential PET-OMat, first guess at the structure, which DFT may not use (4 atoms): 7 s on 4 vCPUs (Intel Xeon).", "The learned potential PET-OMat, screening and relaxations of candidate slabs, 3 runs (at most 112 atoms): from 34 s (1 face) to 1.7 min (12 faces) on 16 vCPUs, summing to 3.0 min.", "r²SCAN relaxation in a fixed cell, 4 runs (cell with vacuum): from 80 s (12 atoms, 121 k-points, 6 steps) to 34 min (40 atoms, 36 k-points, 19 steps) on 16 vCPUs, summing to 39 min.", "r²SCAN single point, 5 runs: from 17 s (12 atoms, 289 k-points, cell with vacuum) to 1.9 min (40 atoms, 81 k-points, cell with vacuum) on 16 vCPUs, summing to 4.6 min.", "r²SCAN single point, 3 runs (4 atoms): from 51 s (3,094 k-points) to 61 s (3,468 k-points) on 4 vCPUs, summing to 2.9 min.", "Together these used 13 vCPU-hours.", "These runs were for 4 cuts of its faces together."]}}